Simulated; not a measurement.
{"formula": "Cs2CaCdP2", "space_group": "P-4m2", "property": "refractive index and optical absorption", "method": {"name": "r²SCAN+rVV10 by independent particles, moved to HSE06's gap, without excitons, local fields, phonons or spin–orbit coupling", "program": "dft", "known_error": "In our tests on 54 crystals with direct gaps over 1.2 eV, it missed the refractive index measured below the gap by 3% on average, while Abbe numbers were about a quarter too high, and absorption near the edge was often only half the measured."}, "notes": ["The onsets share the error of HSE06's gap. In our tests on 150 semiconductors to which it gave 1 to 4 eV, HSE06 missed the measured gap by 0.3 eV on average, and was up to about 1 eV too narrow in ionic ones.", "The remaining notes are on the crystal's structure and ground state.", "The gap in r²SCAN+rVV10 is typically 20 to 30% too narrow, by our tests."], "caution": "Some of these results are doubtful; see the notes after them.", "values": {"refractive_index_at_long_wavelengths": 2.6, "electronic_permittivity": 6.73, "refractive_index_at_589_nm": 3.01, "refractive_index_at_589_nm_by_polarisation": {"across c": 3.04, "along c": 2.96}, "birefringence_at_long_wavelengths": 0.077, "birefringence_at_589_nm": 0.076, "abbe_number": null, "onset_of_direct_absorption_at_1_per_μm_eV": 1.9, "onset_above_band_gap_eV": 0.13, "onset_of_direct_absorption_at_10_per_μm_eV": 2.64, "direct_absorption_at_589_nm_per_μm": 2.3, "efficiency_of_an_ideal_solar_cell_0.5_μm_thick_by_direct_absorption_percent": 22.2}, "structure": {"cell": {"a": 4.729, "c": 8.316}, "sites": [["Cs", "2g", 0, 0.5, 0.3638], ["Ca", "1a", 0, 0, 0], ["Cd", "1b", 0.5, 0.5, 0], ["P", "2g", 0, 0.5, 0.8195]], "relaxed_in": "r²SCAN+rVV10", "starting_structure": "a calculated one from the Open Quantum Materials Database"}, "ground_state": {"method": "r²SCAN+rVV10", "program": "dft", "energy_above_hull_meV_per_atom": 0, "magnetic_order": "none"}, "notes_on_the_results": {"notes": ["Every transition is moved up by 0.37 eV, which makes the least direct gap 1.86 eV, as in HSE06. The band gap in HSE06 is 1.77 eV, and without phonons nothing is absorbed between the two.", "The transition across r²SCAN+rVV10's least direct gap, at Γ, is allowed: its Kane energy 2|p|²/m is 2.59 eV, as a mean over polarisations (3.9 across c and 0.00 along c). That is summed over the 2 transitions within about 0.03 eV of the lowest.", "Some polarisation reaches 1 per μm at 1.88 eV, and at 2.15 eV all of them do, a spread of 0.27 eV. By axis, it is first reached at 1.88 eV across c and 2.15 eV along c.", "Up to 9 eV, the mean ε₂, smoothed by 0.1 eV, has a peak of 12 at 4.2 eV.", "Light of 589 nm lies above the direct gap, so the index there is the real part of a complex one, which we haven't tested and which can change fast with the wavelength. The mean index rises by 0.3436 from 656 to 486 nm, for an Abbe number of 5.9, which doesn't count, since the crystal absorbs at or near those wavelengths.", "Sunlight (AM1.5G) offers 20.5 mA/cm² above the band gap of 1.77 eV, of which a film 500 nm thick on a mirror, with no reflection at its front, absorbs 16.5 by direct transitions. With only the radiative loss of a perfect absorber with that gap, a film's efficiency would be 22.2%."]}, "run_times": {"this_property": ["HSE06 single point with band energies (6 atoms, 72 k-points, bands at 3 k-points): 14 s on 16 vCPUs (AMD EPYC).", "r²SCAN+rVV10 single point with independent-particle optics (6 atoms, 100 k-points, 50-point k-mesh for the optics, 67 bands, k·p interpolation between the k-points): 34 s on 4 vCPUs (AMD EPYC).", "r²SCAN+rVV10 single point with independent-particle optics (6 atoms, 100 k-points, 1 k-point for the optics, 16 empty bands): 17 s on 4 vCPUs (AMD EPYC).", "Together these used 7.1 vCPU-minutes."]}}